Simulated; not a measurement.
{"property": "XPS core-level shifts at a defect", "host": "fluorite CaF₂", "formula": "CaF2", "space_group": "Fm-3m", "defect": "Y on a site of Ca next to an interstitial H", "symbol": "Y_Ca–H_i(0)", "charge": 0, "series": ["Core-level shifts of Y in fluorite CaF₂", "Core-level shifts of the host's atoms around a guest on a site of Ca next to an interstitial H in fluorite CaF₂"], "method": "Every value is calculated by DFT, and not measured, in the plane-wave PAW program VASP 6.6.1. The cell has 120 sites, on a lattice from r²SCAN in our DFT code, with one mean-value k-point, a cutoff of 410 eV and the PAW files Ca_sv, F, H and Y_sv. The start is the lowest state of this charge in an earlier search of many sites, shapes and spins, in r²SCAN and HSE06. Its relaxation is in the meta-GGA r²SCAN, as a closed shell. That state's bonds, charges and core levels are used to choose at most three atoms, within 5.5 Å of the defect. On that structure, r²SCAN, the screened hybrid HSE06 and the GGA PBEsol give each one's binding energy as the difference of two total energies (ΔSCF), without and with a whole core hole. Its electron leaves the cell, the valence electrons relax, and the atoms and the other core electrons are held. The hole has no spin, and there is no spin–orbit coupling. Such an energy holds a constant of the PAW file, so only its shift is given, from a reference in the same supercell. Our own code aligns each cell with the perfect one by its far atoms' core levels, and takes out the potential of a charged defect's images, as Kumagai and Oba's point charges (Phys. Rev. B 89, 195205) in the crystal's calculated static permittivity. Bader charges are from critic2, with the smooth valence density summed in the whole density's basins, so they can differ from all-electron ones. The warm-ups start from neutral atoms' density, which in a charged cell draws a harmless warning from VASP's mixer (BRMIX).", "definitions": "A positive shift is to a higher binding energy. It's that between two peaks of one sample, with one Fermi level, in the limit of few defects. A defect that moves the Fermi level also moves all the peaks together, which isn't counted. A charged defect's own potential is counted, with no screening by free carriers or by a nearby defect of the other sign. The initial-state part is from the Kohn–Sham core level in the ground state, and the screening part is the rest, which is negative where the electrons screen the hole better than at the reference. The final state is the one that an SCF with a closed shell reached, and there are no satellites, widths or intensities. Few atoms lie beside a dilute defect, so a shift doesn't show that its peak could be seen. A small v is a vacancy.", "lab_check": "This method missed its lab check, whose mark was a mean miss of 25%. On 36 shifts of a host's atom with one or two known bonds changed, r²SCAN's mean miss was 0.63 eV, or 56% of the measured shifts' mean size (59% in HSE06 and 52% in PBEsol). Of the 34 that were measured at 0.3 eV or more, it gave 33 the right sign and 1 almost no shift, but it gave the smaller shift of Si–H in silicon the wrong sign. All are lines of O, C, Si, Ge or As, so no metal's line was checked, and none was measured at a lone defect in a bulk crystal. They are of the same bond at a surface, at an interface or in a film, where its strain, screening and charge differ. Our shift was too large in 13 of the 14 where our defect was charged (mostly O–H), and too small in 15 of the 22 where it was neutral. On 6 shifts between two forms of a guest, mostly in heavily doped or implanted samples, r²SCAN's mean miss was 2.55 eV (89%), with every sign right. Most of that miss is from two shifts in SiO₂ between forms of opposite charge, which it made about 2.5 times too large.", "known_error": "In our tests in r²SCAN, a cell about twice as large moved 35 shifts at 16 charged defects by a mean 0.02 eV (1.5% of their mean size) and at most 0.08, and 12 shifts at 6 neutral ones by a mean 0.04 eV (6%) and at most 0.15, at a deep defect in silicon. A cutoff of 600 eV with harder PAW files for the light elements moved 20 shifts by a mean 0.01 eV (0.7%). Like atoms' core levels in the perfect cells differ by up to 0.04 eV, and mostly by under 0.01, so a shift of under 0.1 eV means little. Searching 61 defects again, with three times the random moves, found a lower state at 7 of their 183 stable charges (4%).", "notes": ["A list of an atom's neighbours stops at twelve or fourteen, and may skip mere contacts, so more atoms can lie within its range of lengths.", "H has no core level."], "lines": [{"line": "Y 3d", "atom": "Y1", "which": "the defect's own Y", "neighbours_in_r²SCAN": "1 H at 2.21 Å and 8 F at 2.28 to 2.40 Å", "Bader_charge_in_r²SCAN_e": 2.33, "against": "the line of Y_Ca(+1) in the same crystal", "note": "With the hole the far atoms feel only part of the charge that they do of a hole in the perfect crystal (75% in PBEsol). So some charge may have fallen towards that hole, or another final state may lie close by, and this shift is less sure.", "shift_eV": {"r²SCAN": -1.27, "HSE06": -1.31, "PBEsol": -1.25}, "agreement_between_methods": "The three methods agree on the sign. They span 0.06 eV, or 5% of their mean size.", "parts_in_r²SCAN_eV": {"initial_state": -0.81, "screening": -0.46}, "alignment_and_images_included_in_r²SCAN_eV": -0.46, "reference_sites_in_r²SCAN": [{"neighbours": "8 F at 2.27 to 2.28 Å", "Bader_charge_e": 2.4}]}, {"line": "F 1s", "atom": "F6", "which": "the F whose bonds the defect changes most, or one of several such, which is on or near a site of its own, 2.3 Å from the nearest part of the defect", "neighbours_in_r²SCAN": "3 Ca at 2.26 to 2.40 Å and 1 Y at 2.28 Å", "Bader_charge_in_r²SCAN_e": -0.84, "against": "the line of F in the perfect crystal", "shift_eV": {"r²SCAN": 0.29, "HSE06": 0.29, "PBEsol": 0.29}, "agreement_between_methods": "The three methods agree on the sign. They span 0.00 eV, or 0% of their mean size.", "parts_in_r²SCAN_eV": {"initial_state": 0.43, "screening": -0.14}, "alignment_and_images_included_in_r²SCAN_eV": 0.04, "reference_sites_in_r²SCAN": [{"neighbours": "4 Ca at 2.35 Å", "Bader_charge_e": -0.85}]}, {"line": "Ca 2p", "atom": "Ca15", "which": "of the Ca at and around the defect, the one with the largest initial-state shift, which is on or near a site of its own, 2.7 Å from the nearest part of the defect", "neighbours_in_r²SCAN": "8 F at 2.34 to 2.40 Å", "Bader_charge_in_r²SCAN_e": 1.69, "against": "the line of Ca in the perfect crystal", "shift_eV": {"r²SCAN": -0.15, "HSE06": -0.12, "PBEsol": -0.18}, "agreement_between_methods": "The three methods agree on the sign. They span 0.06 eV, or 40% of their mean size.", "parts_in_r²SCAN_eV": {"initial_state": 0.15, "screening": -0.3}, "alignment_and_images_included_in_r²SCAN_eV": 0.04, "reference_sites_in_r²SCAN": [{"neighbours": "8 F at 2.35 Å", "Bader_charge_e": 1.69}]}], "structure_in_r²SCAN": {"shape": "One Y lies on an 8-fold site of Ca, with 1 H at 2.21 Å and 8 F at 2.28 to 2.40 Å. One H lies between the sites, with 1 Y at 2.21 Å, 8 F at 2.35 to 2.62 Å and 3 Ca at 2.66 to 2.67 Å. Those two atoms are 2.21 Å apart.", "largest_force_eV_per_Å": 0.03, "nearest_and_most_shifted_atoms": {"columns": "atom, x, y and z (Å from the defect's middle), Bader charge (e), and initial-state shift (eV; Ca 2p, F 1s and Y 3d) from its own site in the perfect crystal, or for one of the defect's own atoms from its reference", "rows": ["Y1 0.002 1.105 0.001 +2.33 -0.81", "H2 -0.001 -1.105 -0.001 -0.64 –", "F3 1.440 0.083 -1.435 -0.84 +0.43", "F4 1.438 0.083 1.440 -0.84 +0.42", "F5 -1.437 0.082 1.438 -0.84 +0.43", "F6 -1.435 0.082 -1.439 -0.84 +0.43", "F7 -1.308 2.623 1.309 -0.84 +0.20", "F8 1.317 2.622 -1.310 -0.84 +0.20", "F9 -1.308 2.623 -1.314 -0.84 +0.20", "F10 1.315 2.623 1.316 -0.84 +0.20", "F11 -1.400 -2.805 1.408 -0.84 +0.00", "F12 1.412 -2.798 -1.407 -0.84 -0.01", "F13 1.410 -2.798 1.408 -0.84 -0.01", "F14 -1.405 -2.807 -1.409 -0.85 -0.02", "Ca15 -2.645 -1.416 0.000 +1.69 +0.15", "Ca16 0.000 -1.414 -2.649 +1.69 +0.14"]}, "references": {"Y_Ca(+1)": "One Y lies on an 8-fold site of Ca, with 8 F at 2.27 to 2.28 Å."}, "primitive_cell_Å": ["2.7193 -2.7193 0.0000", "-2.7193 0.0000 -2.7193", "2.7193 2.7193 0.0000"], "supercell_matrix": [[-4, -3, -1], [-2, 2, 1], [-2, -3, -4]], "nearest_image_Å": 12.8}, "run_times": ["r²SCAN relaxation in VASP, with core levels and a triplet's single point, 2 runs (120 to 121 atoms): 486 to 620 s each on 16 vCPUs (AMD EPYC, Intel Xeon).", "r²SCAN relaxation of the perfect cell in VASP, with core levels (120 atoms): 213 s on 16 vCPUs (AMD EPYC).", "r²SCAN single point in VASP, and its Bader charges in critic2, 3 runs (120 to 121 atoms): 183 to 225 s each on 16 vCPUs (AMD EPYC, Intel Xeon).", "r²SCAN single points without a core hole and with each, in VASP, from a semilocal warm-up, 4 runs (120 to 121 atoms): 444 to 1,119 s each on 16 vCPUs (AMD EPYC, Intel Xeon).", "HSE06 single point without a core hole, in VASP, from a semilocal warm-up, 3 runs (120 to 121 atoms): 981 to 1,107 s each on 16 vCPUs (AMD EPYC).", "HSE06 single point with a core hole, in VASP, from a semilocal warm-up, 6 runs (120 to 121 atoms): 547 to 1,341 s each on 16 vCPUs (AMD EPYC, Intel Xeon).", "PBEsol single points without a core hole and with each, in VASP, from a semilocal warm-up, 4 runs (120 to 121 atoms): 162 to 690 s each on 16 vCPUs (AMD EPYC, Intel Xeon).", "PBEsol single point without a core hole, in VASP, from a semilocal warm-up (120 atoms): 163 s on 16 vCPUs (AMD EPYC)."]}